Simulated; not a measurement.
{"formula": "TiRhIrGa", "space_group": "F-43m", "property": "magnetic ground state among collinear orders", "method": {"name": "r²SCAN", "program": "dft", "known_error": "On metals with no moment on V to Ni or in an f shell in our tests, it told rightly whether a magnet has a net moment or is an antiferromagnet in 4 of 7, gave moments to 7 of 18 that have no magnetic order, and made weak magnets' moments several times too large. Its competing phases and elements may have used any of our builds. Put on one zero, their energies agreed within 0.13 meV per atom in nine of ten, but about one magnetic run in fifty ended in another state."}, "notes": ["The moments are spins alone, and a site's is that within a sphere whose radius is about 0.4 of its atom's shortest bond.", "The values with spin–orbit coupling rest on a further run, with no atom moved and the spins started along c. All the others leave it out.", "The polarisation is averaged over about 0.1 eV.", "The magnetic orders were compared without spin–orbit coupling, which is strong on Rh, and can change which is lowest.", "r²SCAN can give a metal moments that are too large, or that the real one lacks, and can choose the wrong order."], "caution": "Some of these results are doubtful; see the notes after them.", "structure": {"cell": {"a": 6.109}, "sites": [["Ti", "4a", 0, 0, 0], ["Rh", "4c", 0.25, 0.25, 0.25], ["Ir", "4d", 0.75, 0.75, 0.75], ["Ga", "4b", 0.5, 0.5, 0.5]], "relaxed_in": "r²SCAN", "starting_structure": "a calculated one from the Alexandria database"}, "values": {"magnetic_order": "ferromagnetic", "kind_of_order_is_decided_in_this_method": true, "net_moment_μB_per_formula_unit": 0.88, "magnetisation_T": 0.18, "site_moments_μB": {"Ti": 0.14, "Rh": 0.49, "Ir": 0.24}, "spin_polarisation_at_fermi_level_percent": 36, "with_spin_orbit": {"sizes_of_spin_moments_μB": {"Rh": 0.48, "Ir": 0.24}, "net_spin_moment_μB_per_formula_unit": 0.87}, "without_it_on_the_same_k_points": {"sizes_of_spin_moments_μB": {"Rh": 0.49, "Ir": 0.24}, "net_spin_moment_μB_per_formula_unit": 0.89}, "list_of_orders": [{"order": "parallel spins", "energy_meV_per_magnetic_atom": 0}, {"order": "spins opposed in 2/3 of the Rh–Rh pairs at 4.32 Å and none at 6.11 Å (0.1 μB on Ir)", "energy_meV_per_magnetic_atom": 14.2}, {"order": "spins opposed in 2/3 of the Rh–Rh pairs at 4.32 Å and 1/3 at 6.11 Å (0.3 μB on Rh and no moment on Ir)", "energy_meV_per_magnetic_atom": 24}, {"order": "no moments", "energy_meV_per_magnetic_atom": 31}]}, "ground_state": {"method": "r²SCAN", "program": "dft", "energy_above_hull_meV_per_atom": 57}, "notes_on_the_results": {"notes": ["By their coarse meshes of k-points, the list's energies can be several meV off.", "The crystal lies 57 meV per atom above another structure of this formula, one from OQMD in space group I-4m2.", "This is the lowest state found from ten collinear starts. The list's distances and energies, per Rh, are from rougher runs with fewer k-points, on the structure relaxed from parallel spins. With the full k-points, and relaxed only where that promised a gain, the best other state lies 19.2 meV per Rh higher."]}}